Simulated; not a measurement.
{"property": "migration barrier, by several methods", "host": "ZnTe", "host_structure": "zinc-blende", "defect": "interstitial P", "charge": -1, "unpaired_electrons": 0, "definition": "The highest point of the lowest path that was found on which the guest can travel without end in at least one direction, counted from the defect's lowest form (a form is a relaxed local minimum), at a fixed charge and spin. As for diffusion in equilibrium, the path needn't pass through that form, though a guest that starts there has to get out of it first. The guest may take a host atom's site while that atom stays beside it (within 3.3 Å for the lowest form, unless the path has a lower one, and about 4.7 Å on the way, or 0.3 Å more in the larger cell). It leaves out the energy to form the defect, and any trapping at others. That path is r²SCAN's, for travel at least along [1 0 -1], by a path that became the lowest only with the final single points. A rough first look in r²SCAN tried the charges +3, +1, 0 and −1. This one was taken as the lowest of those over part of the gap. It needn't be the stable one at a given Fermi level.", "in_every_method": "The structures are r²SCAN's, in fixed supercells on the host's r²SCAN lattice, and the other methods' values are at those. A method shares the doubts of those that it builds on. There is no zero-point, thermal or spin–orbit term, and the two functionals have no added dispersion term. The values are for supercells with no spin polarisation, and a state with opposite moments on two parts of the defect can be lower. A charged cell has a uniform background, and no correction, which would nearly cancel in a barrier.", "check_against_measurements": "Only the two functionals were set against measurements of anything like this defect. The search can miss a lower form or path, which no later method would mend, and a measured barrier can include trapping or be along a harder direction.", "methods": [{"method": "r²SCAN", "program": "dft", "how": "Plane-wave PAW DFT, on the host's r²SCAN lattice, with the supercell fixed and all atoms free. Forms were relaxed from many starts and joined by climbing-image elastic bands, in r²SCAN at 420 eV, in 64 sites with 2×2×2 k-points. The search then went on from its low forms and hops in 128 sites with one mean-value k-point. In all it took 101 relaxations and 84 bands in r²SCAN. r²SCAN's barrier is from single points on the deciding structures, at 520 eV with 2×2×2 k-points. Those runs were made earlier, and aren't among the times below.", "known_error": "It missed 10 loosely measured barriers of interstitials, most in nitrides, by 0.43 eV on average (at worst 1.15 too low).", "doubts": ["Some of these results are doubtful; see the notes after them."], "barrier_eV": 0.49, "notes_on_the_results": {"doubts": ["The final single points moved r²SCAN's barrier by -0.15 eV, so it depends on the k-points, or on which electronic state a run finds."]}}, {"method": "HSE06", "program": "dft", "how": "r²SCAN's value, plus the change from r²SCAN to HSE06 in self-consistent single points, in 64 sites at 520 eV with 2×2×2 k-points.", "known_error": "With its own structures it did about as well as r²SCAN on those.", "barrier_eV": 0.55}, {"method": "RPA+ on r²SCAN's orbitals", "program": "dft", "how": "r²SCAN's value, plus the change from r²SCAN to exact exchange with random-phase correlation and a local short-range correction, evaluated once on r²SCAN's orbitals. That is for the whole cell of 64 sites at 500 eV, without the cores' correlation, at the one k-point (½, ½, 0).", "known_error": "It wasn't checked on this sort of defect, and was no nearer than r²SCAN to other guests' measured barriers. Another k-point moved its change by up to 0.24 eV in a test with a small gap, and by 0.03 or less in four others.", "barrier_eV": 0.52, "each_run_with_its_scf": ["46.1 minutes on 32 vCPUs, with 30 GiB", "43.9 minutes on 32 vCPUs, with 30 GiB"]}, {"method": "RPA+ on HSE06's orbitals", "program": "dft", "how": "HSE06's value, plus the change from HSE06 to exact exchange with random-phase correlation and a local short-range correction, evaluated once on HSE06's orbitals. That is for the whole cell of 64 sites at 500 eV, without the cores' correlation, at the one k-point (½, ½, 0).", "known_error": "It wasn't checked on this sort of defect, and was no nearer than r²SCAN to other guests' measured barriers. Other k-points moved its change by up to 0.05 eV in five hops in Si and Ge.", "barrier_eV": 0.54, "each_run_with_its_scf": ["55.9 minutes on 32 vCPUs, with 38 GiB", "54.7 minutes on 32 vCPUs, with 38 GiB"]}, {"method": "CCSD(T) embedded in RPA+", "program": "dft", "how": "The value in RPA+ on HSE06's orbitals, plus the change when coupled cluster with singles, doubles and perturbative triples replaces it for a region around the defect, in the same cell and at the same k-point. It keeps about 8 to 11 virtual natural orbitals for each occupied one, with an MP2 correction for more. The rest of the crystal stays in RPA+.", "known_error": "It wasn't checked on this sort of defect, and was no nearer than r²SCAN to other guests' measured barriers. A larger region or more virtual orbitals moved it by up to 0.03 eV in five simple closed-shell hops.", "why_null": "It wasn't run, since a region of whole shells, with all the nearest neighbours of the atoms that change, would have over about 48 occupied orbitals, the limit that was set for these machines' memory.", "barrier_eV": null}], "structures": {"about": "r²SCAN's places in the smaller cell, in Å, of the atoms near the change, at the minimum and then at the saddle, where like atoms are paired by nearness. The saddle needn't lie beside the minimum, so the arrows needn't show a single hop, and an atom's periodic image may be nearer to the guest than the place that is shown.", "unit_cell_ang": [[6.114, 0.0, 0.0], [0.0, 6.114, 0.0], [0.0, 0.0, 6.114]], "supercell_ang": [[0.0, 0.0, 12.228], [12.228, 0.0, 0.0], [0.0, 12.228, 0.0]], "atoms": ["P 0.00 0.00 0.00 → -0.48 -0.59 -0.64", "Zn 1.04 1.89 0.96 → 1.18 2.50 1.02", "Te -0.28 1.74 -1.73 → -0.05 1.71 -1.07", "Zn -1.93 -0.86 0.86 → -2.04 -1.00 0.92", "Zn 1.03 -0.96 -1.89 → 1.05 -1.23 -2.17", "Zn -2.49 2.53 -2.53 → -2.14 2.50 -2.30", "Te -0.46 3.63 2.36 → -0.50 3.81 2.50", "Te 2.72 0.60 2.54 → 2.53 0.66 2.35", "Te 2.56 3.67 -0.58 → 2.74 3.90 -0.65", "Te -0.56 3.97 -3.97 → -0.48 3.89 -3.86"]}, "run_times": ["r²SCAN single point, in the DFT code, 2 runs (65 atoms): 51 to 52 s each on 16 vCPUs (AMD EPYC).", "HSE06 single point, in the DFT code, 2 runs (65 atoms): 293 to 300 s each on 16 vCPUs (AMD EPYC).", "RPA+ single point on r²SCAN's orbitals, in the DFT code, 2 runs (65 atoms): 2,635 to 2,770 s each on 32 vCPUs (AMD EPYC).", "RPA+ single point on HSE06's orbitals, in the DFT code, 2 runs (65 atoms): 3,283 to 3,357 s each on 32 vCPUs (AMD EPYC)."]}